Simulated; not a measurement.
{"formula": "Fe2Si3", "space_group": "P-3m1", "property": "Bader charges", "method": {"name": "r²SCAN, with Bader's analysis of the density", "program": "our DFT code", "known_error": "In our tests on over 100 crystals, our DFT code's and VASP's mean charges of an element differed by 0.01 e in the median, and by about 0.3 e at most, in perchlorates, where our DFT code's match a calculation with all the electrons."}, "notes": ["A Bader charge is not an oxidation state: in a salt it's usually smaller, and in an alloy it also counts how the atoms share the space.", "Our own script averages the atoms' charges, and gives any maximum of the density on a bond between two like atoms of a non-metal or metalloid to those atoms.", "Electrons between the atoms, as in an electride, count as an atom's unless the density has a maximum there.", "The remaining notes are on the crystal's structure and ground state.", "r²SCAN puts the magnetic metals Cr, Fe and Co too low in energy beside many of their compounds, so one that has been made can seem unstable, most of all where that element is among its competing phases."], "structure": {"cell": {"a": 3.807, "c": 4.634}, "sites": [["Fe", "2d", "1/3", "2/3", 0.1513], ["Si", "1a", 0, 0, 0], ["Si", "2d", "1/3", "2/3", 0.6417]], "relaxed_in": "r²SCAN", "starting_structure": "a calculated one from the Alexandria database"}, "values": {"mean_charges_e": {"Fe": -0.63, "Si": 0.42}, "mean_basin_volumes_Å3": {"Fe": 11.5, "Si": 11.7}}, "ground_state": {"method": "r²SCAN", "program": "our DFT code", "energy_above_hull_meV_per_atom": 107, "magnetic_order": "none"}, "notes_on_the_results": {"notes": ["The remaining notes are on the crystal's structure and ground state.", "Another structure of this formula, one built by analogy with a form of Ru₂Si₃, in space group Pbcn, lies 27 meV per atom below the crystal."]}, "run_times": {"this_property": ["Our DFT code, r²SCAN single point with Bader charges (5 atoms, 1,859 k-points): 17 s on 4 vCPUs (AMD EPYC)."]}}